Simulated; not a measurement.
{"formula": "RbKThCl6", "space_group": "P-31c", "property": "refractive index and optical absorption", "method": {"name": "r²SCAN+rVV10 by independent particles, moved to HSE06's gap, without excitons, local fields, phonons or spin–orbit coupling", "program": "dft", "known_error": "In our tests on 54 crystals with direct gaps over 1.2 eV, it missed the refractive index measured below the gap by 3% on average, while Abbe numbers were about a quarter too high, and absorption near the edge was often only half the measured."}, "notes": ["The onsets rest on HSE06's gap, which is too narrow in such halides, and leave out excitons, which lower a real edge and so take back part of that error. In our tests on five, that gap lay from 1.5 eV under the measured edge of absorption to 0.3 above it.", "Coordinates of k are in the reciprocal axes of the conventional cell.", "The remaining notes are on the crystal's structure and ground state.", "The gap of a halide in r²SCAN+rVV10 is typically 25 to 35% too narrow, by our tests."], "structure": {"cell": {"a": 7.755, "c": 12.372}, "sites": [["Rb", "2b", 0, 0, 0], ["K", "2c", "1/3", "2/3", 0.25], ["Th", "2d", "2/3", "1/3", 0.25], ["Cl", "12i", 0.0406, 0.3852, 0.6279]], "relaxed_in": "r²SCAN+rVV10", "starting_structure": "a calculated one from the Alexandria database"}, "values": {"refractive_index_at_long_wavelengths": 1.59, "electronic_permittivity": 2.52, "refractive_index_at_589_nm": 1.6, "refractive_index_at_589_nm_by_polarisation": {"across c": 1.61, "along c": 1.59}, "birefringence_at_long_wavelengths": 0.015, "birefringence_at_589_nm": 0.016, "abbe_number": 47, "onset_of_direct_absorption_at_1_per_μm_eV": 6.91, "onset_above_band_gap_eV": 0.17, "onset_of_direct_absorption_at_10_per_μm_eV": 6.95, "direct_absorption_at_589_nm_per_μm": 0, "efficiency_of_an_ideal_solar_cell_0.5_μm_thick_by_direct_absorption_percent": 0.0}, "ground_state": {"method": "r²SCAN+rVV10", "program": "dft", "energy_above_hull_meV_per_atom": 71, "magnetic_order": "none"}, "notes_on_the_results": {"notes": ["Every transition is moved up by 1.44 eV, which makes the least direct gap 6.74 eV, as in HSE06. That is also its band gap.", "The transition across r²SCAN+rVV10's least direct gap, at a point near k = (0.67, −0.33, 0.34), is forbidden or nearly so: its Kane energy 2|p|²/m is under 0.01 eV. The first transition at that point whose mean Kane energy is 1 eV or more lies 0.48 eV higher.", "Up to 14 eV, the mean ε₂, smoothed by 0.1 eV, has 5 peaks, of which the lowest in energy and the most prominent are 1.9 at 7.3 eV, 5.0 at 8.2 eV, 3.1 at 9.0 eV and 3.1 at 10.3 eV."]}, "run_times": {"this_property": ["HSE06 single point with band energies (18 atoms, 12 k-points, bands at 2 k-points): 14 s on 16 vCPUs (AMD EPYC).", "r²SCAN+rVV10 single point with independent-particle optics (18 atoms, 48 k-points, 205 bands, k·p interpolation between the k-points): 44 s on 4 vCPUs (AMD EPYC).", "r²SCAN+rVV10 single point with independent-particle optics (18 atoms, 48 k-points, 1 k-point for the optics, 83 empty bands): 25 s on 4 vCPUs (AMD EPYC).", "Together these used 8.3 vCPU-minutes."]}}